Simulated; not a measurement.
{"formula": "V12AuAl3", "space_group": "Pmmm", "property": "magnetic moments under pressure", "method": {"name": "r²SCAN, from cells of slightly less and more volume with the shape and atoms relaxed, at 0 K", "program": "dft", "known_error": "In our tests of r²SCAN on three strongly magnetic metals, the net moment's fall with pressure was within 12% of the measured one in two of them, but three times too small in YFe₂, and in 29 crystals whose d ln m/d ln V was 1 or more, another meta-GGA found no magnetic order in half, and typically differed by a factor of two in the rest."}, "notes": ["The values leave out spin–orbit coupling.", "The remaining notes are on the crystal's structure and ground state.", "r²SCAN can give a metal moments that are too large, or that the real one lacks, and can choose the wrong order."], "caution": "Some of these results are doubtful; see the notes after them.", "structure": {"cell": {"a": 4.808, "b": 4.859, "c": 9.624}, "sites": [["V", "2i", 0.2483, 0, 0], ["V", "2j", 0.2595, 0, 0.5], ["V", "2r", 0, 0.5, 0.1248], ["V", "2r", 0, 0.5, 0.3707], ["V", "4v", 0.5, 0.2472, 0.2533], ["Au", "1f", 0.5, 0.5, 0], ["Al", "1h", 0.5, 0.5, 0.5], ["Al", "2q", 0, 0, 0.2507]], "relaxed_in": "r²SCAN", "starting_structure": "a calculated one from the Alexandria database"}, "values": {"log_moment_slope_with_log_volume": 6.97, "hydrostatic_bulk_modulus_GPa": 132}, "ground_state": {"method": "r²SCAN", "program": "dft", "energy_above_hull_meV_per_atom": 64, "magnetic_order": "antiferromagnetic"}, "notes_on_the_results": {"notes": ["With 2% less and more volume (steps of 0.02 in ln V), and the shape and atoms relaxed, in the same magnetic order, the pressure changes by +2.79 and −2.50 GPa, which is a bulk modulus of 132 GPa. Each 1% of volume changes a by 0.26%, b by 0.36% and c by 0.38%.", "The integral of the spin density's size, which is 0.80 μB per atom, changes by −14.23% when squeezed and by +13.64% when stretched, so d ln m/d ln V is 6.97.", "Its elastic constants didn't settle whether the structure is mechanically stable, and these results are for it with its symmetry kept.", "The remaining notes are on the crystal's structure and ground state.", "In its magnetic order, a distortion shifts atoms by up to 0.01 Å, which is averaged out in the structure that is given."]}, "run_times": {"this_property": ["r²SCAN relaxation in a fixed cell, 8 runs (32 atoms, 192 k-points, spin-polarised): from 4.7 min (5 steps) to 16 min (6 steps) on 16 vCPUs, summing to 78 min."]}}